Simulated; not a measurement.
{"title": "On CaF₂(111), one Ca atom takes 1 Me₂amd in exchange for the surface's halide", "sort": "ligand exchange", "process": "A model of a step in thermal atomic layer etching. Materials and reagents are varied systematically, so this pair needn't be a known or workable etch.", "surface": "CaF₂(111). The reacting atom is one of the top Ca atoms, chosen for its low coordination. It starts with 7 F as neighbours, of which no F is terminal.", "notation": "Each energy is that of its equation's right side less the left, so it's negative where energy is released. What isn't in square brackets is a gas. Me₂amd is N,N'-dimethylacetamidinate.", "series": [{"series": "On fluorides and fluorinated surfaces, a metal atom takes 1 Me₂amd in exchange for the surface's halide", "what_changes": "the surface", "here": "CaF₂(111)"}, {"series": "On the (111) face of a fluorite difluoride, a metal atom takes 1 Me₂amd in exchange for the surface's halide", "what_changes": "the compound", "here": "CaF₂"}, {"series": "On CaF₂(111), one Ca atom takes 1 of an anionic ligand in exchange for the surface's halide", "what_changes": "the ligand", "here": "Me₂amd"}, {"series": "On CaF₂(111), one Ca atom takes one Me₂amd after another", "what_changes": "their number", "here": 1}], "method": {"slab": "The slab was cut from the crystal, at r²SCAN+rVV10's lattice, as a stoichiometric and nonpolar one whose ending the learned potential PET-MAD chose. Both its sides were relaxed in r²SCAN+rVV10 before its lowest atoms were held. For this record DFT relaxed all but the 24 held atoms of the slab's 108 (Ca₃₆F₇₂), in a periodic cell of 13.27 by 13.27 Å at 60° (1.52 nm²) that is 27.5 Å high.", "dft": "Plane-wave PAW DFT in our DFT code, with a cutoff of 570 eV (around which the plane waves fade out), the Γ point alone, Gaussian smearing of 0.02 eV and a dipole correction. Each gas is one molecule in a box, at the same cutoff. Structures were converged on r²SCAN+rVV10's own forces, to 0.03 eV/Å unless a doubt says otherwise, by our optimiser, in which a learned potential only chooses the next point. Each energy is then a single point with a search for lower electronic states, magnetic ones included. The values in HSE06-D3(BJ), rev-vdW-DF2, RPBE and ωB97M-V are such single points on r²SCAN+rVV10's structures, and not those methods' own minima or saddles. RPBE has no dispersion term, so can put a state that dispersion binds, as it does a large adsorbed molecule, far too high.", "search": "Each changed surface was searched with the potential PET-MAD-S 1.6, learned from r²SCAN without spin, with D3(BJ) added, in 144 to 480 relaxations from random starts, short hot dynamics, ligands placed anew and hops of anions. Only forms in which every ligand is whole and bonded to the reacting atom, and no other metal atom has moved by over 1.6 Å, were counted. Those counts include a deeper search, from new starts and with more moves of anions, for the surface without its Ca atom and 2 F. The vacancy was also searched without the limit on moves, which gained 0.1 eV at most. Molecules' shapes and spins were searched with the learned potential OrbMol-v2. DFT relaxed the lowest one or few of each, and its own lowest is given. A lower form may exist.", "crystal": "The bulk crystal is CaF₂ in the space group Fm-3m, relaxed in r²SCAN+rVV10, with a 7×7×7 mesh of k-points."}, "known_errors": ["This sort missed our check against the temperatures at which chlorosilanes and TiCl₄ begin to etch fluoride powders, which tests only an order. Over 17 cases, the energy of an atom's whole removal from one flat face in r²SCAN+rVV10 put 28 of 38 like pairs (74%) in the measured order, where the mark was 75% and chance gives 50%. Those cases rest on seven slabs, and no other ligand or sort of surface was tested.", "A search with twice the effort and another seed led DFT to a form of one of the changed surfaces over 0.1 eV lower in 11 of 46 repeated cases (by up to 1.33 eV). Those repeats were made without any deeper search. On halides, slabs with 1.5 to 2.1 times the atoms changed 12 cases' energies by 0.076 eV on average (2.1% of their mean size), and by at most 0.22. VASP, on the same structures and where it found the same total moments, changed 26 cases' energies by 0.035 eV on average (1.3% of their mean size), and by at most 0.18. A finer k-mesh changed 24 cases' energies by 0.007 eV on average (0.2% of their mean size), and by at most 0.08.", "With two or more ligands on the atom, one search alone can miss a far lower form. ", "Molecules and crystals passed our check of the changes between like cases, against measured or tabulated enthalpies, which include the vibrations that these energies lack. r²SCAN+rVV10's mean errors, with their shares of the enthalpies' mean size, were 0.17 eV (5%) for 19 sublimations of halides, 0.10 eV (9%) for 13 gaseous dimers and adducts, 0.31 eV (33%) for 9 gas reactions that each exchange two to four F for Cl (half of it from InF₃ alone) and 0.33 eV (35%) for 4 reactions that form gaseous acetylacetonates. In the first two groups its values mostly lie above the enthalpies. On r²SCAN+rVV10's structures the four shares were 4, 8, 50 and 52% in HSE06-D3(BJ); 11, 10, 39 and 46% in rev-vdW-DF2; 43, 42, 41 and 53% in RPBE; 4, 5, 35 and 24% in ωB97M-V.", "Energies are electronic ones, extrapolated to no smearing, with no zero-point, thermal or entropy terms and no spin–orbit coupling. They hold for this slab and coverage, and the slab's size wasn't varied for this case.", "These are differences between minima. No barrier was calculated, nor any decomposition of the ligands, and each gas is the one written molecule, though some would condense or form larger ones."], "values": [{"quantity": "energy to take up the last ligand from its acid", "definition": "[the starting surface] + H(Me₂amd) → [the surface with 1 Me₂amd on its Ca atom and 1 F fewer] + HF", "eV": {"r²SCAN+rVV10": 1.32, "HSE06-D3(BJ)": 1.16, "rev-vdW-DF2": 1.37, "RPBE": 2.0, "ωB97M-V": 1.32}, "agreement": "The 4 methods with dispersion agree on the sign, and span 0.21 eV, or 16% of r²SCAN+rVV10's value. RPBE, without dispersion, has the same sign as r²SCAN+rVV10."}, {"quantity": "energy for the atom to leave with its ligands", "definition": "[the surface with 1 Me₂amd on its Ca atom and 1 F fewer] → [the surface without its Ca atom and 2 F] + CaF(Me₂amd)", "eV": {"r²SCAN+rVV10": 5.49, "HSE06-D3(BJ)": 5.48, "rev-vdW-DF2": 4.85, "RPBE": 3.12, "ωB97M-V": 5.55}, "agreement": "The 4 methods with dispersion agree on the sign, and span 0.70 eV, or 13% of r²SCAN+rVV10's value. RPBE, without dispersion, has the same sign as r²SCAN+rVV10."}, {"quantity": "energy for the atom to leave as its plain halide", "definition": "[the starting surface] → [the surface without its Ca atom and 2 F] + CaF₂", "eV": {"r²SCAN+rVV10": 6.55, "HSE06-D3(BJ)": 6.46, "rev-vdW-DF2": 5.92, "RPBE": 4.75, "ωB97M-V": 6.66}, "agreement": "The 4 methods with dispersion agree on the sign, and span 0.74 eV, or 11% of r²SCAN+rVV10's value. RPBE, without dispersion, has the same sign as r²SCAN+rVV10."}, {"quantity": "energy of the whole removal from this site", "definition": "[the starting surface] + H(Me₂amd) → [the surface without its Ca atom and 2 F] + CaF(Me₂amd) + HF", "eV": {"r²SCAN+rVV10": 6.81, "HSE06-D3(BJ)": 6.64, "rev-vdW-DF2": 6.21, "RPBE": 5.13, "ωB97M-V": 6.87}, "agreement": "The 4 methods with dispersion agree on the sign, and span 0.66 eV, or 10% of r²SCAN+rVV10's value. RPBE, without dispersion, has the same sign as r²SCAN+rVV10."}, {"quantity": "energy of the whole removal from the bulk crystal", "definition": "[one Ca atom's share of the bulk crystal] + H(Me₂amd) → CaF(Me₂amd) + HF", "eV": {"r²SCAN+rVV10": 4.87, "HSE06-D3(BJ)": 4.75, "rev-vdW-DF2": 4.42, "RPBE": 3.57, "ωB97M-V": 4.81}, "agreement": "The 4 methods with dispersion agree on the sign, and span 0.45 eV, or 9% of r²SCAN+rVV10's value. RPBE, without dispersion, has the same sign as r²SCAN+rVV10."}], "states": {"about": "All of these are r²SCAN+rVV10's, unless a key names another method. An atom's number is its place in the cell, and a bonded neighbour is any atom within about 1.3 times the sum of the covalent radii. A slab's gap and edges are those of the whole thin slab at its k-points, surface states and underside included, so they aren't the material's own. Where a molecule has no bound empty level, its LUMO is a state of its box. The dipole is the whole cell's, and is positive where its positive end is on top. Numbers differ from state to state. Positions are those of the reacting atom, its ligands and their bonded neighbours, or of the atoms around a vacancy, with the vacuum along +z.", "each": [{"state": "the starting surface", "formula": "Ca₃₆F₇₂", "bonded_neighbours_Å": {"Ca16": "F64 2.33, F96 2.35, F65 2.35, F86 2.35, F84 2.35, F67 2.35, F87 2.35"}, "bonds_that_tie_it_to_the_surface_Å": {"Ca16": [2.33, 2.35, 2.35, 2.35, 2.35, 2.35, 2.35]}, "bader_charges_e": {"Ca16": 1.7}, "gap_eV": {"r²SCAN+rVV10": 7.54, "HSE06-D3(BJ)": 8.63}, "band_edges_from_the_vacuum_eV": {"r²SCAN+rVV10": {"highest_filled": -8.5, "lowest_empty": -0.96}, "HSE06-D3(BJ)": {"highest_filled": -9.56, "lowest_empty": -0.93}}, "dipole_e_Å": 0.03, "positions_Å": "Ca16 9.95 9.58 13.05; F64 9.95 9.58 10.71; F65 7.74 9.58 12.25; F67 11.06 7.66 12.26; F84 11.06 11.49 12.26; F86 8.85 7.66 13.84; F87 12.16 9.58 13.84; F96 8.85 11.49 13.85"}, {"state": "the surface with 1 Me₂amd on its Ca atom and 1 F fewer", "formula": "Ca₃₆C₄H₉N₂F₇₁", "bonded_neighbours_Å": {"Ca16": "F86 2.32, F84 2.33, F95 2.34, F67 2.34, F65 2.36, F64 2.40, N108 2.69"}, "bonds_that_tie_it_to_the_surface_Å": {"Ca16": [2.32, 2.33, 2.34, 2.34, 2.36, 2.4]}, "ligands'_bonds_to_metal_atoms_Å": ["Me₂amd: N108–Ca16 2.69, N108–Ca24 2.66, N112–Ca34 2.35"], "rise_from_its_starting_place_Å": 0.1, "bader_charges_e": {"Ca16": 1.69, "N108": -1.29, "N112": -1.32, "sum over the ligands": -0.79}, "gap_eV": {"r²SCAN+rVV10": 3.96, "HSE06-D3(BJ)": 4.49}, "band_edges_from_the_vacuum_eV": {"r²SCAN+rVV10": {"highest_filled": -4.73, "lowest_empty": -0.76}, "HSE06-D3(BJ)": {"highest_filled": -5.26, "lowest_empty": -0.77}}, "dipole_e_Å": 0.21, "positions_Å": "Ca16 9.91 9.54 13.14; Ca22 9.95 5.73 13.00; Ca24 13.26 7.60 13.13; Ca34 13.35 11.64 13.05; F64 9.94 9.57 10.75; F65 7.72 9.58 12.27; F67 11.07 7.69 12.29; F84 11.14 11.36 12.36; F86 8.75 7.63 13.79; F95 8.83 11.49 13.86; N108 11.75 8.80 14.96; C109 11.13 7.71 15.71; C110 12.37 9.72 15.74; C111 12.42 9.51 17.24; N112 12.90 10.79 15.20; C113 13.52 11.78 16.06; H114 11.85 7.01 16.16; H115 10.46 8.05 16.51; H116 10.50 7.13 15.04; H117 11.43 9.69 17.68; H118 13.13 10.17 17.73; H119 12.68 8.48 17.48; H120 13.84 12.64 15.46; H121 12.83 12.19 16.81; H122 14.42 11.42 16.57"}, {"state": "H(Me₂amd)", "formula": "C₄H₁₀N₂", "other_starts_relaxed_by_dft_lie_higher_by_eV": [0.05], "bonded_neighbours_Å": {"H1": "N2 1.00"}, "bader_charges_e": {"H1": 0.39, "N6": -1.24}}, {"state": "HF", "formula": "HF", "bonded_neighbours_Å": {"H1": "F2 0.92"}, "bader_charges_e": {"H1": 0.72, "F2": -0.72}}, {"state": "the surface without its Ca atom and 2 F", "formula": "Ca₃₅F₇₀", "other_starts_relaxed_by_dft_lie_higher_by_eV": [0.26, 0.45], "bonded_neighbours_Å": {"F64": "Ca30 2.25, Ca35 2.25, Ca14 2.38", "F63": "Ca14 2.24, Ca31 2.25, Ca15 2.25", "F66": "Ca21 2.21, Ca23 2.29, Ca15 2.33", "F83": "Ca32 2.21, Ca33 2.29, Ca31 2.33", "F93": "Ca33 2.21, Ca23 2.21", "Ca23": "F93 2.21, F66 2.29, F84 2.37, F37 2.38, F44 2.39, F48 2.43, F86 2.49", "Ca33": "F93 2.21, F83 2.29, F85 2.37, F72 2.38, F44 2.39, F70 2.43, F92 2.49", "Ca35": "F71 2.22, F64 2.25, F74 2.26, F87 2.30, F78 2.31, F90 2.33"}, "gap_eV": {"r²SCAN+rVV10": 6.36, "HSE06-D3(BJ)": 7.39}, "dipole_e_Å": 0.2, "positions_Å": "Ca23 -0.04 7.70 13.10; Ca33 -0.04 11.45 13.10; Ca35 6.43 11.42 12.96; F63 9.95 9.58 10.56; F64 7.56 9.57 12.35; F66 -2.18 7.48 12.32; F83 -2.18 11.68 12.31; F93 -0.58 9.58 14.14"}, {"state": "CaF(Me₂amd)", "formula": "CaC₄H₉N₂F", "bonded_neighbours_Å": {"Ca1": "F2 2.00, N7 2.31, N3 2.31, C5 2.70"}, "bader_charges_e": {"Ca1": 1.63, "F2": -0.84, "N3": -1.33, "N7": -1.33}, "homo_lumo_gap_eV": {"r²SCAN+rVV10": 3.9, "HSE06-D3(BJ)": 4.26}, "positions_Å": "Ca1 10.17 9.39 10.38; F2 11.75 9.98 11.46; N3 8.30 8.06 10.13; C4 7.45 7.02 10.67; C5 8.03 8.60 8.94; C6 6.84 8.18 8.11; N7 8.86 9.55 8.49; C8 8.60 10.15 7.20; H9 7.85 6.71 11.64; H10 6.42 7.36 10.85; H11 7.40 6.13 10.04; H12 6.22 9.05 7.88; H13 7.18 7.77 7.16; H14 6.22 7.44 8.61; H15 7.64 10.69 7.17; H16 9.38 10.88 6.99; H17 8.59 9.43 6.38"}, {"state": "CaF₂", "formula": "CaF₂", "bonded_neighbours_Å": {"Ca1": "F3 1.98, F2 1.98"}, "bader_charges_e": {"Ca1": 1.65, "F3": -0.82}}]}, "run_times": ["r²SCAN+rVV10 relaxation in our DFT code, with the learned potential PET-MAD choosing the steps, 8 runs (105 to 122 atoms): 29 to 81 s each on 16 vCPUs (AMD EPYC).", "r²SCAN+rVV10 single point in our DFT code, with a search for lower electronic states, 8 runs (105 to 122 atoms): 48 to 307 s each on 16 vCPUs (AMD EPYC, Intel Xeon).", "search for low forms with the learned potential PET-MAD and D3(BJ), 5 runs (105 to 122 atoms): 1,337 to 3,940 s each on 16 vCPUs (AMD EPYC, Intel Xeon).", "search for low forms with the learned potential PET-MAD and D3(BJ) (108 atoms): 2,636 s on 32 vCPUs (AMD EPYC).", "rev-vdW-DF2 single point in our DFT code, with a search for lower electronic states, 4 runs (105 to 122 atoms): 33 to 62 s each on 16 vCPUs (AMD EPYC).", "RPBE single point in our DFT code, with a search for lower electronic states, 4 runs (105 to 122 atoms): 28 to 76 s each on 16 vCPUs (AMD EPYC, Intel Xeon).", "HSE06-D3(BJ) single point in our DFT code, with a search for lower electronic states, 2 runs (108 to 122 atoms): 13 to 18 s each on one H100.", "ωB97M-V single point in our DFT code, with a search for lower electronic states, 3 runs (105 to 108 atoms): 31 to 35 s each on one H200.", "ωB97M-V single point in our DFT code, with a search for lower electronic states (122 atoms): 47 s on one H100.", "search for a molecule's low forms with the learned potential OrbMol-v2, 4 runs (2 to 17 atoms): 8 to 88 s each on 8 vCPUs (AMD EPYC).", "r²SCAN+rVV10 relaxation of a molecule in our DFT code, with the learned potential OrbMol-v2 choosing the steps, 5 runs (2 to 17 atoms): 12 to 32 s each on 16 vCPUs (AMD EPYC).", "r²SCAN+rVV10 single point of a molecule in our DFT code, with a search for lower electronic states, 4 runs (2 to 16 atoms): 32 to 47 s each on 8 vCPUs (AMD EPYC).", "rev-vdW-DF2 single point of a molecule in our DFT code, with a search for lower electronic states, 3 runs (2 to 16 atoms): 18 to 47 s each on 8 vCPUs (AMD EPYC).", "RPBE single point of a molecule in our DFT code, with a search for lower electronic states, 3 runs (2 to 16 atoms): 9 to 29 s each on 8 vCPUs (AMD EPYC).", "HSE06-D3(BJ) single point of a molecule in our DFT code, with a search for lower electronic states, 2 runs (16 to 17 atoms): 27 to 46 s each on 16 vCPUs (AMD EPYC).", "ωB97M-V single point of a molecule in our DFT code, with a search for lower electronic states, 2 runs (16 to 17 atoms): 129 to 197 s each on 16 vCPUs (AMD EPYC, Intel Xeon).", "HSE06-D3(BJ) single point of a molecule in our DFT code, with a search for lower electronic states, 2 runs (2 to 3 atoms): 19 to 27 s each on 8 vCPUs (AMD EPYC).", "ωB97M-V single point of a molecule in our DFT code, with a search for lower electronic states, 2 runs (2 to 3 atoms): 57 to 66 s each on 8 vCPUs (AMD EPYC).", "HSE06-D3(BJ) single point in our DFT code, with a search for lower electronic states, 2 runs (105 atoms): 15 to 19 s each on one H200.", "r²SCAN+rVV10 single point of a molecule in our DFT code, with a search for lower electronic states (17 atoms): 146 s on 16 vCPUs (Intel Xeon).", "rev-vdW-DF2 single point of a molecule in our DFT code, with a search for lower electronic states (17 atoms): 48 s on 16 vCPUs (AMD EPYC).", "RPBE single point of a molecule in our DFT code, with a search for lower electronic states (17 atoms): 14 s on 16 vCPUs (AMD EPYC).", "r²SCAN+rVV10 single point of the bulk crystal in our DFT code, with a search for lower electronic states (3 atoms): 4 s on 16 vCPUs (AMD EPYC).", "rev-vdW-DF2 single point of the bulk crystal in our DFT code, with a search for lower electronic states (3 atoms): 3 s on 16 vCPUs (AMD EPYC).", "RPBE single point of the bulk crystal in our DFT code, with a search for lower electronic states (3 atoms): 4 s on 16 vCPUs (AMD EPYC).", "HSE06-D3(BJ) single point of the bulk crystal in our DFT code, with a search for lower electronic states (3 atoms): 34 s on 16 vCPUs (AMD EPYC).", "ωB97M-V single point of the bulk crystal in our DFT code, with a search for lower electronic states (3 atoms): 17 s on one H200."]}